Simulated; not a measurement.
{"formula": "C21H17NO", "space_group": "P2_1", "property": "electric field gradients and quadrupole couplings", "method": {"name": "r²SCAN+rVV10", "program": "dft", "known_error": "In our tests on 74 crystals, 83 quadrupole couplings of various elements lay typically 10% from the measured ones, and within 25% four times in five, though small ones can be far off."}, "notes": ["The gradients are for atoms at rest. Vzz is the tensor's principal value of largest size. A coupling is the size of eQVzz/h, for the isotope's tabulated quadrupole moment Q (Stone, IAEA, INDC(NDS)-0833, 2021). A site's number counts its element's sites in the structure's order.", "Our tests had no ²H, and no ¹⁴N in a molecule. Where water or a CH₃, NH₃ or NH₄ group turns, a measured coupling is an average, and can be far smaller.", "The remaining notes are on the crystal's structure and ground state.", "In a crystal of molecules, the gap in r²SCAN+rVV10 was typically 35 to 45% narrower than by G₀W₀ in our tests."], "structure": {"cell": {"a": 8.22, "b": 5.59, "c": 15.56, "beta": 88.84}, "sites": [["C", "2a", 0.0055, 0, 0.0764], ["C", "2a", 0.0259, 0.8847, 0.8559], ["C", "2a", 0.0798, 0.1305, 0.3492], ["C", "2a", 0.0942, 0.6729, 0.8856], ["C", "2a", 0.1315, 0.163, 0.4327], ["C", "2a", 0.1253, 0.9272, 0.303], ["C", "2a", 0.1408, 0.421, 0.1368], ["C", "2a", 0.1728, 0.0373, 0.0692], ["C", "2a", 0.2298, 0.2305, 0.6095], ["C", "2a", 0.2307, 0.9937, 0.4731], ["C", "2a", 0.2236, 0.7581, 0.3418], ["C", "2a", 0.2417, 0.2477, 0.0996], ["C", "2a", 0.2703, 0.2678, 0.6944], ["C", "2a", 0.2819, 0.0272, 0.5632], ["C", "2a", 0.2759, 0.7907, 0.4253], ["C", "2a", 0.3664, 0.099, 0.7342], ["C", "2a", 0.3786, 0.8575, 0.6054], ["C", "2a", 0.4225, 0.2904, 0.092], ["C", "2a", 0.4187, 0.8952, 0.6903], ["C", "2a", 0.4258, 0.092, 0.8232], ["C", "2a", 0.4836, 0.2454, 0.2499], ["H", "2a", 0.0032, 0.2649, 0.3201], ["H", "2a", 0.0474, 0.336, 0.9475], ["H", "2a", 0.1023, 1.0232, 0.8279], ["H", "2a", 0.0923, 0.3234, 0.466], ["H", "2a", 0.0848, 0.9032, 0.2378], ["H", "2a", 0.1532, 0.3621, 0.5795], ["H", "2a", 0.194, 0.5868, 0.1592], ["H", "2a", 0.2242, 0.6412, 0.8801], ["H", "2a", 0.2252, 0.4233, 0.729], ["H", "2a", 0.2505, 0.902, 0.0396], ["H", "2a", 0.2596, 0.598, 0.307], ["H", "2a", 0.3527, 0.6543, 0.4529], ["H", "2a", 0.3578, 0.2208, 0.2729], ["H", "2a", 0.4214, 0.6974, 0.5728], ["H", "2a", 0.4503, 0.4215, 0.0418], ["H", "2a", 0.4842, 0.1229, 0.0751], ["H", "2a", 0.4657, 0.5667, 0.761], ["O", "2a", 0.404, 0.2406, 0.8806], ["N", "2a", 0.4894, 0.3828, 0.1706]], "relaxed_in": "r²SCAN+rVV10", "starting_structure": "a measured one from the Crystallography Open Database"}, "values": {"sites": {"C1": {"Vzz_1e21_V_per_m2": 3.27, "asymmetry": 0.03}, "C2": {"Vzz_1e21_V_per_m2": 3.05, "asymmetry": 0.12}, "C3": {"Vzz_1e21_V_per_m2": 3.08, "asymmetry": 0.1}, "C4": {"Vzz_1e21_V_per_m2": 2.93, "asymmetry": 0.12}, "C5": {"Vzz_1e21_V_per_m2": 2.91, "asymmetry": 0.15}, "C6": {"Vzz_1e21_V_per_m2": 3.15, "asymmetry": 0.05}, "C7": {"Vzz_1e21_V_per_m2": 2.68, "asymmetry": 0.21}, "C8": {"Vzz_1e21_V_per_m2": 2.8, "asymmetry": 0.17}, "C9": {"Vzz_1e21_V_per_m2": 2.83, "asymmetry": 0.12}, "C10": {"Vzz_1e21_V_per_m2": 2.62, "asymmetry": 0.43}, "C11": {"Vzz_1e21_V_per_m2": 3.06, "asymmetry": 0.14}, "C12": {"Vzz_1e21_V_per_m2": 2.76, "asymmetry": 0.46}, "C13": {"Vzz_1e21_V_per_m2": 3.13, "asymmetry": 0.09}, "C14": {"Vzz_1e21_V_per_m2": 2.8, "asymmetry": 0.32}, "C15": {"Vzz_1e21_V_per_m2": 2.87, "asymmetry": 0.14}, "C16": {"Vzz_1e21_V_per_m2": 2.38, "asymmetry": 0.42}, "C17": {"Vzz_1e21_V_per_m2": 2.44, "asymmetry": 0.05}, "C18": {"Vzz_1e21_V_per_m2": 3.1, "asymmetry": 0.42}, "C19": {"Vzz_1e21_V_per_m2": 2.99, "asymmetry": 0.42}, "C20": {"Vzz_1e21_V_per_m2": 3.0, "asymmetry": 0.6}, "C21": {"Vzz_1e21_V_per_m2": 2.75, "asymmetry": 0.26}, "H1": {"Vzz_1e21_V_per_m2": 2.85, "asymmetry": 0.05, "isotope": "2H", "quadrupole_coupling_size_MHz": 0.197, "highest_NQR_line_MHz": 0.15}, "H2": {"Vzz_1e21_V_per_m2": 2.84, "asymmetry": 0.05, "isotope": "2H", "quadrupole_coupling_size_MHz": 0.196, "highest_NQR_line_MHz": 0.149}, "H3": {"Vzz_1e21_V_per_m2": 2.9, "asymmetry": 0.07, "isotope": "2H", "quadrupole_coupling_size_MHz": 0.2, "highest_NQR_line_MHz": 0.153}, "H4": {"Vzz_1e21_V_per_m2": 2.9, "asymmetry": 0.08, "isotope": "2H", "quadrupole_coupling_size_MHz": 0.201, "highest_NQR_line_MHz": 0.154}, "H5": {"Vzz_1e21_V_per_m2": 2.84, "asymmetry": 0.06, "isotope": "2H", "quadrupole_coupling_size_MHz": 0.196, "highest_NQR_line_MHz": 0.15}, "H6": {"Vzz_1e21_V_per_m2": 2.91, "asymmetry": 0.08, "isotope": "2H", "quadrupole_coupling_size_MHz": 0.201, "highest_NQR_line_MHz": 0.155}, "H7": {"Vzz_1e21_V_per_m2": 2.87, "asymmetry": 0.06, "isotope": "2H", "quadrupole_coupling_size_MHz": 0.199, "highest_NQR_line_MHz": 0.152}, "H8": {"Vzz_1e21_V_per_m2": 2.87, "asymmetry": 0.05, "isotope": "2H", "quadrupole_coupling_size_MHz": 0.198, "highest_NQR_line_MHz": 0.151}, "H9": {"Vzz_1e21_V_per_m2": 2.85, "asymmetry": 0.04, "isotope": "2H", "quadrupole_coupling_size_MHz": 0.197, "highest_NQR_line_MHz": 0.15}, "H10": {"Vzz_1e21_V_per_m2": 2.86, "asymmetry": 0.06, "isotope": "2H", "quadrupole_coupling_size_MHz": 0.198, "highest_NQR_line_MHz": 0.151}, "H11": {"Vzz_1e21_V_per_m2": 2.9, "asymmetry": 0.06, "isotope": "2H", "quadrupole_coupling_size_MHz": 0.201, "highest_NQR_line_MHz": 0.154}, "H12": {"Vzz_1e21_V_per_m2": 2.89, "asymmetry": 0.07, "isotope": "2H", "quadrupole_coupling_size_MHz": 0.2, "highest_NQR_line_MHz": 0.154}, "H13": {"Vzz_1e21_V_per_m2": 2.63, "asymmetry": 0.05, "isotope": "2H", "quadrupole_coupling_size_MHz": 0.182, "highest_NQR_line_MHz": 0.138}, "H14": {"Vzz_1e21_V_per_m2": 2.88, "asymmetry": 0.08, "isotope": "2H", "quadrupole_coupling_size_MHz": 0.199, "highest_NQR_line_MHz": 0.153}, "H15": {"Vzz_1e21_V_per_m2": 2.71, "asymmetry": 0.04, "isotope": "2H", "quadrupole_coupling_size_MHz": 0.187, "highest_NQR_line_MHz": 0.142}, "H16": {"Vzz_1e21_V_per_m2": 2.62, "asymmetry": 0.07, "isotope": "2H", "quadrupole_coupling_size_MHz": 0.181, "highest_NQR_line_MHz": 0.139}, "H17": {"Vzz_1e21_V_per_m2": 2.67, "asymmetry": 0.04, "isotope": "2H", "quadrupole_coupling_size_MHz": 0.185, "highest_NQR_line_MHz": 0.14}, "O": {"Vzz_1e21_V_per_m2": -13.5, "asymmetry": 0.39, "isotope": "17O", "quadrupole_coupling_size_MHz": 8.38, "highest_NQR_line_MHz": 2.45}, "N": {"Vzz_1e21_V_per_m2": -8.53, "asymmetry": 0.11, "Vzz_axis": "at 88° to its shortest bond (to C)", "isotope": "14N", "quadrupole_coupling_size_MHz": 4.22, "highest_NQR_line_MHz": 3.28}}}, "ground_state": {"method": "r²SCAN+rVV10", "program": "dft", "energy_above_hull_meV_per_atom": 156, "magnetic_order": "none"}, "notes_on_the_results": {"notes": ["Among the atoms of N, Vzz lies along 2 different directions.", "By Löwdin's projections, N's p orbital along the axis of Vzz holds 1.58 electrons, and the two across it 1.17 each on average. These counts move charge from anions to cations, so they compare only between sites with like neighbours, and to about 0.03 electron. In our tests such counts followed large changes of a gradient, but not always those of about 10%.", "The remaining notes are on the crystal's structure and ground state.", "Its volume ends 7% smaller than in the measured structure from which it began. The calculation leaves out thermal and zero-point expansion."]}, "run_times": {"this_property": ["r²SCAN+rVV10 single point with electric field gradients (80 atoms, 60 k-points): 57 s on 16 vCPUs (Intel Xeon).", "r²SCAN+rVV10 single point (80 atoms, 60 k-points): 56 s on 16 vCPUs (AMD EPYC).", "Together these used 30 vCPU-minutes."]}}